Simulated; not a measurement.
{"formula": "Sc2(CN2)3", "space_group": "R-3c", "property": "point defect", "of": {"defect": "Hf on Sc's site"}, "method": {"name": "HSE06 supercell at one k-point, with the atoms held where r²SCAN left them after a search in PBEsol, and corrected for its size", "program": "VASP 6.6.1, with our DFT code for the band gap and the permittivities, and pydefect 0.10.1 for the correction"}, "notes": ["Charges from +1 to −3 were calculated, in a supercell of 66 atoms whose images lie 10.2 Å apart. There, at one mean-value k-point, away from Γ, VASP relaxed 19 defect structures with PBEsol, and then, with r²SCAN, the best at each charge that the defect held. A relaxation stops, often at its first step in the second functional, once it is predicted to gain under 4 meV more in the first or 8 meV in the second, and that gain is counted. One that runs out of steps may have up to 50 meV left. The size correction (after Kumagai and Oba) uses a static permittivity of 7.6 to 18.4 by axis.", "Where Hf has a partly filled d or f shell, its levels are less sure, since its structures and spins come from semilocal functionals, and a hybrid too can misplace such a shell.", "Each charge's spin was chosen at a k-point that splits degenerate levels, and in PBEsol unless another came close there, so a higher one may be the true one. Only the nearest neighbours are listed, so longer bonds may be left out.", "Spin–orbit coupling is left out, though it is strong in the 5d shell of Hf, so any level or spin that involves that shell is less sure.", "The remaining notes are on the crystal's structure and ground state.", "The gap in r²SCAN is typically 20 to 30% too narrow, by our tests."], "caution": "Some of these results are doubtful; see the notes after them.", "structure": {"cell": {"a": 5.958, "c": 28.96}, "sites": [["Sc", "12c", 0, 0, 0.1649], ["C", "18e", 0.3026, 0, 0.25], ["N", "36f", 0.0011, 0.4021, 0.957]], "relaxed_in": "r²SCAN", "starting_structure": "a calculated one from the Materials Project"}, "values": {"host_band_gap_eV": 4.67, "stable_charges": null, "transition_levels": [{"charges": "+1/-1", "above_valence_band_eV": null, "below_conduction_band_eV": null}]}, "ground_state": {"method": "r²SCAN", "program": "our DFT code", "energy_above_hull_meV_per_atom": 0, "magnetic_order": "none"}, "notes_on_the_results": {"notes": ["VASP then ran HSE06 on three of the defect's structures and on the perfect cell, with the atoms held. Those are the states that were stable in r²SCAN or might become so, with any other spin that lay lowest in PBEsol but that neither of the two could hold, and the hybrid hasn't tested any other charge. The valence-band top is the perfect cell's highest level, moved by r²SCAN's step from its k-point to the true top, and the gap of 4.7 eV is HSE06's by our DFT code.", "As the Fermi level rises through the gap, the defect's charge seems to go from +1 to −1. (+1/−1) isn't settled: at a charge of 0, the search for a trapped electron found only one that has at most a quarter of its orbital on any one atom, and whose depth this method can't give. Such a carrier can still be a small polaron that one atom shares with its neighbours. By r²SCAN or r²SCAN+rVV10, with the self-interaction taken out, most that we examined had over two thirds of their orbital on seven atoms. Whatever that state's energy, the charges +1 and −1 cross 3.97 eV above the valence-band top and 0.70 eV below the conduction-band bottom, so the donor level is at least that deep. The charge of −1 may not be stable at all, since the state at a charge of 0 may lie lower.", "Counting from the valence-band top, the study from r²SCAN's energies, in the same gap, has (+1/−1) unsettled at 3.83 eV; (−1/−2) at 4.39 eV. Not all of that study's levels are settled.", "At a charge of +1, it has 6 N at 2.13 to 2.18 Å, where Sc had 6 N at 2.18 to 2.23 Å. At a charge of −1, it has 6 N at 2.14 to 2.39 Å and 1 C at 2.25 Å, where Sc had 6 N at 2.18 to 2.23 Å, and lies 0.4 Å off the site.", "HSE06 often makes so wide a gap too narrow, by a few tenths of an eV or, in the widest, by over 2 eV, so levels may lie further from one edge or both than is given, and one just inside the true gap may be missed."], "on_the_method": {"known_error": "Twenty donors' levels were 0.13 eV from measured ones on average, but the eight deeper than 0.1 eV were 0.3 off and the worst 1.2."}}, "run_times": {"this_property": ["Our DFT code, r²SCAN single point (22 atoms, 32 k-points): 6 s on 4 vCPUs (AMD EPYC 9R45).", "Our DFT code, HSE06 single point with band energies (22 atoms, 25 k-points, bands at 6 k-points): 93 s on 16 vCPUs (AMD EPYC).", "Our DFT code, r²SCAN single point with band energies (22 atoms, 64 k-points, bands at 4 k-points): 9 s on 4 vCPUs (AMD EPYC).", "Our DFT code, r²SCAN DFPT Γ-point phonons, permittivity and Born charges with their ground state (22 atoms, 32 k-points, further k-points of its own for the field's response): 82 s on 4 vCPUs (Intel Xeon 6975P-C).", "pydefect, finite-size charge corrections, 31 runs: 2 to 6 s each on 4 vCPUs (AMD EPYC), summing to 86 s.", "Its runs, timed or not, include those on the perfect crystal, and the semilocal search for the defect's structures."]}}